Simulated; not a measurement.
{"formula": "C2H5N2Cl", "space_group": "Cmc2_1", "property": "relaxed structure and formation energy", "method": {"name": "r²SCAN+rVV10", "program": "dft", "known_error": "On molecular and organic crystals with hydrogen in our tests, none with a Hubbard U, it put 14 formation energies 0.1 eV per atom below their measured enthalpies, and made volumes 5% too small, on average. Its competing phases and elements may have used any of our builds. Put on one zero, their energies agreed within 0.13 meV per atom in nine of ten, but about one magnetic run in fifty ended in another state."}, "notes": ["The hull is built from a list of measured and predicted phases of these elements, in the same method. Most of those were relaxed by a learned potential and then loosely by DFT, which in a few left the potential's cell as it was.", "The formation energy leaves out zero-point energy, which matters with so much hydrogen, and in our tests those of compounds rich in N–H bonds lay 0.06 to 0.19 eV per atom below their measured enthalpies.", "The cohesive energy is relative to free atoms, and not to free molecules.", "An organic compound can lie far above the hull and still keep, since its bonds change only over high barriers.", "A label such as C1 counts that element's sites, in the structure's order.", "The formation energy is relative to graphite, H₂ molecules, N₂ molecules and Cl₂ molecules.", "Our list of phases has no other structure of this formula, so none was compared.", "In a crystal of molecules, the gap in r²SCAN+rVV10 was typically 35 to 45% narrower than by G₀W₀ in our tests."], "structure": {"cell": {"a": 5.019, "b": 9.057, "c": 9.178}, "sites": [["C", "4a", 0, 0.0407, 0], ["C", "4a", 0, 0.1193, 0.4913], ["H", "4a", 0, 0.2988, 0.6378], ["H", "8b", 0.1695, 0.1481, 0.6944], ["H", "8b", 0.1788, 0.1547, 0.4335], ["N", "4a", 0, 0.1679, 0.0033], ["N", "4a", 0, 0.1844, 0.6393], ["Cl", "4a", 0, 0.4838, 0.2517]], "relaxed_in": "r²SCAN+rVV10", "before_relaxation": {"source": "a measured one from the Crystallography Open Database", "space_group": "P2_1", "cell": {"a": 5.028, "b": 9.68, "c": 5.246, "beta": 118.52}, "sites": [["C", "2a", 0.0423, 0, 0.0849], ["C", "2a", 0.1157, 0.4998, 0.231], ["H", "2a", 0.005, 0.445, 0.29], ["H", "2a", 0.017, 0.682, 0.276], ["H", "2a", 0.254, 0.641, 0.49], ["H", "2a", 0.266, 0.681, 0.279], ["H", "2a", 0.305, 0.448, 0.293], ["N", "2a", 0.1664, 0.999, 0.3332], ["N", "2a", 0.1707, 0.6425, 0.341], ["Cl", "2a", 0.4981, 0.2491, 0.9962]]}}, "values": {"formation_energy_eV_per_atom": -0.263, "energy_above_hull_meV_per_atom": 218, "cohesive_energy_eV_per_atom": 4.06, "band_gap_eV": 5.26, "gap_is_direct": true, "least_direct_gap_eV": 5.26, "density_g_per_cm3": 1.47, "volume_Å3_per_atom": 10.43, "magnetic_order": "none", "dimensions_of_bonding": 0, "is_polar": true, "nearest_neighbours_Å": {"H–N": 1.04, "C–H": 1.09, "C–N": 1.15, "H–Cl": 2.11}, "neighbours": {"C1": "1 N at 1.15 Å and 1 C at 1.45 Å (N–C–C 178°)", "C2": "2 H at 1.09 Å (111° apart), 1 C at 1.45 Å and 1 N at 1.48 Å (C–C–N 110°)", "H1 and H2": "1 N at 1.04 Å, facing 1 Cl at 2.11 to 2.23 Å (N–H···Cl 151 to 160°)", "H3": "1 C at 1.09 Å", "N1": "1 C at 1.15 Å", "N2": "3 H at 1.04 Å and 1 C at 1.48 Å", "Cl": "2 H at 2.11 Å (104° apart)"}, "lowest_mixture_of_other_formulas": [{"formula": "NH4Cl", "space_group": "P-43m", "share_of_atoms": 0.6, "formation_energy_eV_per_atom": -0.706, "structure_is_from": "the Materials Project"}, {"formula": "C3H6N6", "space_group": "P2_1/c", "share_of_atoms": 0.25, "formation_energy_eV_per_atom": -0.23}, {"formula": "C", "share_of_atoms": 0.15}], "energy_above_that_mixture_meV_per_atom": 218}, "measured": ["The calculation began from the structure of COD 7203167 (Wishkerman and Bernstein, CrystEngComm, 2006, doi:10.1039/b515447b)."], "notes_on_the_results": {"notes": ["DFT reaches this structure both by itself and after a learned potential has taken the relaxation's first steps. No distortion of lower symmetry was looked for, except any that an order of spins or orbitals brings, so the crystal may be unstable against one.", "Its volume ends 7% smaller than in the measured structure from which it began. The calculation leaves out thermal and zero-point expansion.", "The crystal's relaxation began in space group P2_1 with 20 atoms in the primitive cell, and ended within 0.03 Å of the higher symmetry of space group Cmc2_1.", "The strongest bonds, judged by their lengths, form separate C₂H₅N₂ groups and single Cl atoms, and the shortest contact between those is H–Cl at 2.11 Å. Between atoms other than H it is N–N at 3.11 Å.", "No moments survive from a start with parallel spins.", "The band gap is direct, at a point near k = (0, 0.22, 0.01). The valence bands are as high at the zone-boundary point k = (0.5, 0.5, 0), to within 0.01 eV. Here k is in the reciprocal axes of the conventional cell."]}, "run_times": {"relaxation_and_ground_state": ["r²SCAN+rVV10 single point, 2 runs (20 atoms, 48 k-points, spin-polarised): 6 to 9 s each on 16 vCPUs (AMD EPYC).", "r²SCAN+rVV10 relaxation, 5 runs (20 atoms): from 7 s (48 k-points, 2 steps) to 15 s (48 k-points, 12 steps) on 16 vCPUs (AMD EPYC), summing to 55 s.", "r²SCAN+rVV10 single point with band energies, 2 runs (20 atoms, 48 k-points): 7 s (bands at 43 k-points) and 9 s (bands at 87 k-points) on 16 vCPUs (AMD EPYC).", "r²SCAN+rVV10 single point with band energies (20 atoms, 48 k-points, bands at 17 k-points): 11 s on 4 vCPUs (AMD EPYC).", "Together these used 24 vCPU-minutes."]}}